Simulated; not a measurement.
{"formula": "V5CrRu4", "space_group": "P4/mmm", "property": "relaxed structure and formation energy", "method": {"name": "r²SCAN", "program": "dft", "known_error": "On magnetic metals in our tests, it missed measured formation enthalpies by 0.08 eV per atom and volumes by 2% on average. Its competing phases and elements may have used any of our builds. Put on one zero, their energies agreed within 0.13 meV per atom in nine of ten, but about one magnetic run in fifty ended in another state."}, "notes": ["A learned potential took the relaxation's first steps, and DFT finished it. No distortion of lower symmetry was looked for, except any that an order of spins or orbitals brings, so the crystal may be unstable against one.", "The hull is built from a list of measured and predicted phases of these elements, in the same method. Most of those were relaxed by a learned potential and then loosely by DFT, which in a few left the potential's cell as it was.", "In our tests the cohesive energies of 22 transition metals missed by 0.4 eV per atom on average, and a compound carries its elements' errors in proportion.", "The states at the Fermi level are averaged over about 0.1 eV.", "A label such as V1 counts that element's sites, in the structure's order.", "The formation energy is relative to bcc V, antiferromagnetic bcc Cr and hcp Ru.", "Our list of phases has no other structure of this formula, so none was compared.", "r²SCAN puts the magnetic metals Cr, Fe and Co too low in energy beside many of their compounds, so one that has been made can seem unstable, most of all where that element is among its competing phases. In our tests, the formation energies of CoSb, Co₂P, Zr₂Co, HfCo₂, FeGe, FeSi and Cr₃Si lay about 0.1 to 0.2 eV per atom above measured ones, but those of Pt's alloys with Cr or Fe (CrPt₃, FePt, FePt₃ and Fe₃Pt) lay about as far below.", "r²SCAN can give a metal moments that are too large, or that the real one lacks, and can choose the wrong order."], "values": {"formation_energy_eV_per_atom": -0.291, "energy_above_hull_meV_per_atom": 20, "cohesive_energy_eV_per_atom": 5.49, "band_gap_eV": 0.0, "states_at_fermi_level_per_eV_per_atom": 0.83, "unenhanced_sommerfeld_coefficient_mJ_per_K2_per_mol_of_atoms": 1.96, "density_g_per_cm3": 8.92, "volume_Å3_per_atom": 13.23, "magnetic_order": "ferrimagnetic", "kind_of_order_is_decided_in_this_method": true, "net_moment_μB_per_formula_unit": 2.35, "dimensions_of_bonding": 3, "is_polar": false, "nearest_neighbours_Å": {"V–Cr": 2.53, "V–Ru": 2.58}, "neighbours": {"V1": "8 Ru at 2.59 Å and 6 V (4 at 2.97 and 2 at 3.03 Å)", "V2": "8 Ru (4 at 2.58 and 4 at 2.60 Å) and 6 V (4 at 2.97, 1 at 3.03 and 1 at 3.04 Å)", "V3": "4 Cr at 2.53 Å, 4 Ru at 2.60 Å and 6 V (1 at 2.83, 4 at 2.97 and 1 at 3.04 Å)", "Cr": "8 V at 2.53 Å, 2 Ru at 2.95 Å and 4 Cr at 2.97 Å", "Ru1": "8 V (4 at 2.59 and 4 at 2.60 Å) and 6 Ru (4 at 2.97, 1 at 3.01 and 1 at 3.02 Å)", "Ru2": "8 V (4 at 2.58 and 4 at 2.60 Å), 1 Cr at 2.95 Å and 5 Ru (4 at 2.97 and 1 at 3.02 Å)"}, "lowest_mixture_of_other_formulas": [{"formula": "V5Ru3", "space_group": "Cmmm", "share_of_atoms": 0.65, "formation_energy_eV_per_atom": -0.367, "structure_is_from": "Alexandria"}, {"formula": "V3Ru5", "space_group": "Pbam", "share_of_atoms": 0.25, "formation_energy_eV_per_atom": -0.29, "structure_is_by_analogy": true}, {"formula": "Cr", "share_of_atoms": 0.1}], "energy_above_that_mixture_meV_per_atom": 20}, "structure": {"cell": {"a": 2.974, "c": 14.964}, "sites": [["V", "1a", 0, 0, 0], ["V", "2g", 0, 0, 0.2024], ["V", "2g", 0, 0, 0.4055], ["Cr", "1d", 0.5, 0.5, 0.5], ["Ru", "2h", 0.5, 0.5, 0.1006], ["Ru", "2h", 0.5, 0.5, 0.3027]], "relaxed_in": "r²SCAN", "before_relaxation": {"source": "a calculated one from the Alexandria database", "space_group": "P4/mmm", "cell": {"a": 2.973, "c": 15.123}, "sites": [["V", "1a", 0, 0, 0], ["V", "2g", 0, 0, 0.2043], ["V", "2g", 0, 0, 0.4086], ["Cr", "1d", 0.5, 0.5, 0.5], ["Ru", "2h", 0.5, 0.5, 0.0999], ["Ru", "2h", 0.5, 0.5, 0.3031]]}}, "run_times": {"relaxation_and_ground_state": ["The learned potential PET-OMat, first guess at the structure, which DFT may not use (10 atoms): 14 s on 4 vCPUs (AMD EPYC).", "r²SCAN single point, 2 runs (10 atoms, spin-polarised): 80 s (256 k-points, light settings) and 2.4 min (64 k-points) on 4 vCPUs (AMD EPYC).", "r²SCAN single point, 9 runs (20 atoms, spin-polarised, light settings): from 43 s (128 k-points) to 1.7 min (144 k-points) on 16 vCPUs (AMD EPYC), summing to 11 min.", "r²SCAN relaxation, 7 runs (spin-polarised): from 17 s (10 atoms, 324 k-points, 3 steps) to 64 s (20 atoms, 140 k-points, 6 steps) on 16 vCPUs (AMD EPYC), summing to 3.7 min.", "r²SCAN single point, 25 runs (10 atoms): from 9 s (288 k-points, light settings) to 43 s (288 k-points, spin-polarised, light settings) on 4 vCPUs (AMD EPYC), summing to 12 min.", "r²SCAN single point, 8 runs (20 atoms, 144 k-points, spin-polarised, light settings): 27 to 60 s each on 16 vCPUs, summing to 5.5 min.", "r²SCAN single point with band energies (10 atoms, 676 k-points, bands at 169 k-points, spin-polarised): 25 s on 16 vCPUs (AMD EPYC).", "Together these used 6.6 vCPU-hours."]}}